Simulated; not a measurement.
{"formula": "As2Te3", "space_group": "C2/m", "property": "a dopant's or impurity's charge states, levels and formation energy", "of": {"defect": "interstitial Mo"}, "series": ["Guests between the atoms in As2Te3 (C2/m)", "Mo between the atoms in different crystals"], "results": {"r²SCAN+rVV10": {"method": {"name": "r²SCAN+rVV10 supercell at one k-point, searched from several starting structures in PBEsol, corrected for its size, and set against HSE06's band edges", "program": "VASP 6.6.1 for the supercells and the alignment of the band edges, and our DFT code for the host's permittivities, gap in HSE06 and competing phases, with our own scripts for the search, the relaxations and the size correction", "known_error": "As it's run here, against 10 measured levels of interstitials (all in Si or Ge), this method was 0.08 eV off on average, or 7% of the gap (18% at worst), where guessing mid-gap is 27% off. Any that it didn't find in the gap (2) count as at its edge. That passed our mark. As it's run here, against 33 measured levels of 4d and 5d metals on a site (21 in Si or Ge), this method was 0.18 eV off on average, or 14% of the gap (35% at worst), and mostly too high, where guessing mid-gap is 26% off. Any that it didn't find in the gap (5) count as at its edge. That passed our mark. For impurities of all sorts it missed our pass mark in Ge, since it lacked over a fifth of the levels and it often mistook the change from one guest to another: 29 levels were 24% of the gap off on average, and mostly too high. The tests of the method as it's run here weren't blind: the calculation, and our rules for which values count, were refined after results on those cases had been seen, though nothing was fitted to them. Formation energies were checked only for 8 interstitial 3d metals in Si, and were 0.43 eV (16%) from measured ones on average, and mostly too low.", "formation_energies": "They are VASP's, and aren't shifted to our DFT code's, since no repeat in that code gave one. Only one of the host's elements is set by our DFT code's formation energy of the host. VASP's PAW files here are lighter, and on 247 binary compounds such files' formation energies differed from our DFT code's by 2% on average, but by up to 0.6 eV an ion in oxides."}, "values": {"stable_charges": null, "transition_levels": null, "formation_energy_with_fermi_level_at_valence_band_top_eV": null, "formation_energy_with_fermi_level_in_mid_gap_eV": null}}, "HSE06": {"method": {"name": "HSE06 supercell at one k-point, with the atoms relaxed from where r²SCAN+rVV10 left them after a search in PBEsol, and also from where the other hybrid did, and corrected for its size", "program": "Our DFT code, after the semilocal runs in VASP 6.6.1, with our own scripts for the search, the relaxations and the size correction", "known_error": "As it's run here, against 9 measured levels of interstitials (all in Si or Ge), this method was 0.13 eV off on average, or 12% of the gap (28% at worst), where guessing mid-gap is 26% off. Any that it didn't find in the gap (2) count as at its edge. That missed our pass mark, since it lacked over a fifth of the levels. It gave no value for 1 more. As it's run here, against 33 measured levels of 4d and 5d metals on a site (21 in Si or Ge), this method was 0.12 eV off on average, or 10% of the gap (32% at worst), and mostly too high, where guessing mid-gap is 26% off. Any that it didn't find in the gap (6) count as at its edge. That passed our mark. For impurities of all sorts it missed our pass mark in Ge, since it lacked over a fifth of the levels and it often mistook the change from one guest to another: 30 levels were 24% of the gap off on average, and mostly too high. The tests of the method as it's run here weren't blind: the calculation, and our rules for which values count, were refined after results on those cases had been seen, though nothing was fitted to them."}, "values": {"stable_charges": null, "transition_levels": null}}, "DD-RSH-CAM": {"method": {"name": "DD-RSH-CAM supercell at one k-point, with the atoms relaxed from where r²SCAN+rVV10 left them after a search in PBEsol, and also from where the other hybrid did, and corrected for its size", "program": "Our DFT code, after the semilocal runs in VASP 6.6.1, with our own scripts for the search, the relaxations and the size correction", "known_error": "As it's run here, against 9 measured levels of interstitials (all in Si or Ge), this method was 0.23 eV off on average, or 20% of the gap (54% at worst), and mostly too high, where guessing mid-gap is 26% off. Any that it didn't find in the gap (2) count as at its edge. That missed our pass mark, since it lacked over a fifth of the levels. It gave no value for 1 more. As it's run here, against 31 measured levels of 4d and 5d metals on a site (21 in Si or Ge), this method was 0.17 eV off on average, or 13% of the gap (32% at worst), and mostly too high, where guessing mid-gap is 25% off. Any that it didn't find in the gap (6) count as at its edge. That passed our mark. It gave no value for 2 more. For impurities of all sorts it missed our pass mark in Ge, since it lacked over a fifth of the levels and it often mistook the change from one guest to another: 30 levels were 23% of the gap off on average, and mostly too high. The tests of the method as it's run here weren't blind: the calculation, and our rules for which values count, were refined after results on those cases had been seen, though nothing was fitted to them."}, "values": {"stable_charges": null, "transition_levels": null}}}, "explaining_quantities": {"about": "These are for the first supercell, and the charges that came out stable, except those whose energy is only an estimate. Each functional relaxes from the last one's structure, and stops once it's predicted to gain under 8 meV more (16 in r²SCAN, after its first step), so distances may be a few hundredths of an Å off its own minimum, or still the last one's. One k-point can split bonds that should be equal, by as much as 6% for a soft centre in a narrow gap, and so a splitting of that size doesn't show a real distortion. A guest's move off its site may be false too. Orbitals are Kohn–Sham ones at the supercell's one k-point, which misses the band edges, and count from that functional's own valence-band top with no correction for the cell's charge, so they aren't transition levels. The nearest atoms needn't all be bonded.", "host_band_edges_on_r²SCAN+rVV10's_structure_with_the_mean_potentials_aligned": {"r²SCAN+rVV10": {"valence_band_top_eV": 0.0, "conduction_band_bottom_eV": 0.52}, "HSE06": {"valence_band_top_eV": -0.15, "conduction_band_bottom_eV": 0.61}}, "r²SCAN+rVV10": {"moments_and_shares": "within VASP's atomic spheres", "by_charge": {"+4": {"is_settled": false, "nearest_atoms_Å": {"As": [2.64, 2.65], "Te": [2.65, 2.76, 2.77, 2.81]}, "largest_move_of_a_host_atom_Å": 0.53, "the_cell's_moment_μB": 2, "moment_on_the_guest_μB": 1.33, "highest_filled_orbital": {"eV": -0.04, "percent_on_the_guest": 33}, "lowest_empty_orbital": {"eV": 0.38, "percent_on_the_guest": 22}}, "+1": {"is_settled": false, "nearest_atoms_Å": {"As": [2.61, 2.63], "Te": [2.64, 2.67, 2.81, 2.88]}, "largest_move_of_a_host_atom_Å": 0.65, "the_cell's_moment_μB": 1, "moment_on_the_guest_μB": 0.94, "highest_filled_orbital": {"eV": 0.05, "percent_on_the_guest": 42}, "lowest_empty_orbital": {"eV": 0.5, "percent_on_the_guest": 31}}, "0": {"is_settled": false, "nearest_atoms_Å": {"As": [2.61], "Te": [2.69, 2.71, 2.83, 2.87]}, "largest_move_of_a_host_atom_Å": 0.65, "the_cell's_moment_μB": 2, "moment_on_the_guest_μB": 1.31, "highest_filled_orbital": {"eV": 0.25, "percent_on_the_guest": 29}, "lowest_empty_orbital": {"eV": 0.63, "percent_on_the_guest": 9}}}}, "HSE06": {"moments_and_shares": "Hirshfeld's and Voronoi's, in our DFT code", "by_charge": {"+4": {"is_settled": false, "nearest_atoms_Å": {"As": [2.64, 2.66], "Te": [2.65, 2.74, 2.76, 2.8]}, "largest_move_of_a_host_atom_Å": 0.63, "the_cell's_moment_μB": 2, "moment_on_the_guest_μB": 1.44, "highest_filled_orbital": {"percent_on_the_guest": 14}, "lowest_empty_orbital": {"eV": 0.71, "percent_on_the_guest": 14}}, "+1": {"is_settled": false, "nearest_atoms_Å": {"As": [2.62, 2.63], "Te": [2.64, 2.66, 2.8, 2.85]}, "largest_move_of_a_host_atom_Å": 0.64, "the_cell's_moment_μB": 1, "moment_on_the_guest_μB": 1.08, "highest_filled_orbital": {"eV": -0.03, "percent_on_the_guest": 12}, "lowest_empty_orbital": {"eV": 0.77, "percent_on_the_guest": 18}}, "0": {"is_settled": false, "nearest_atoms_Å": {"As": [2.58], "Te": [2.66, 2.73, 2.82, 2.86]}, "largest_move_of_a_host_atom_Å": 0.65, "the_cell's_moment_μB": 2, "moment_on_the_guest_μB": 1.44, "highest_filled_orbital": {"eV": 0.17, "percent_on_the_guest": 16}, "lowest_empty_orbital": {"eV": 0.96, "percent_on_the_guest": 5}}}}, "DD-RSH-CAM": {"moments_and_shares": "Hirshfeld's and Voronoi's, in our DFT code", "by_charge": {"+4": {"is_settled": false, "nearest_atoms_Å": {"As": [2.65, 2.65], "Te": [2.66, 2.76, 2.78, 2.8]}, "largest_move_of_a_host_atom_Å": 0.52, "the_cell's_moment_μB": 2, "moment_on_the_guest_μB": 1.48, "highest_filled_orbital": {"eV": -0.16, "percent_on_the_guest": 9}, "lowest_empty_orbital": {"eV": 0.5, "percent_on_the_guest": 12}}, "+3": {"is_settled": false, "nearest_atoms_Å": {"As": [2.61, 2.61], "Te": [2.64, 2.75, 2.83, 2.83]}, "largest_move_of_a_host_atom_Å": 0.92, "the_cell's_moment_μB": 1, "moment_on_the_guest_μB": 0.9, "highest_filled_orbital": {"eV": -0.06, "percent_on_the_guest": 24}, "lowest_empty_orbital": {"eV": 0.62, "percent_on_the_guest": 9}}, "+1": {"is_settled": false, "nearest_atoms_Å": {"As": [2.61, 2.62], "Te": [2.66, 2.67, 2.8, 2.86]}, "largest_move_of_a_host_atom_Å": 0.63, "the_cell's_moment_μB": 1, "moment_on_the_guest_μB": 1.16, "highest_filled_orbital": {"eV": -0.04, "percent_on_the_guest": 11}, "lowest_empty_orbital": {"percent_on_the_guest": 16}}, "0": {"is_settled": false, "nearest_atoms_Å": {"As": [2.61], "Te": [2.68, 2.73, 2.82, 2.86]}, "largest_move_of_a_host_atom_Å": 0.64, "the_cell's_moment_μB": 2, "moment_on_the_guest_μB": 1.49, "highest_filled_orbital": {"eV": 0.15, "percent_on_the_guest": 13}, "lowest_empty_orbital": {"eV": 0.78, "percent_on_the_guest": 4}}}}}, "structure": {"host": {"relaxed_in": "r²SCAN+rVV10", "relaxed_by": "our DFT code", "cell": {"a": 14.613, "b": 4.022, "c": 9.989, "beta": 94.73}, "sites": [["As", "4i", 0.1175, 0, 0.4386], ["As", "4i", 0.2951, 0, 0.8586], ["Te", "4i", 0.1283, 0, 0.9679], ["Te", "4i", 0.2785, 0, 0.3361], ["Te", "4i", 0.4653, 0, 0.7121]], "starting_structure": "a measured one from the Crystallography Open Database"}, "defect_in_r²SCAN+rVV10": {"supercell_vectors_Å": [[-0.856, 0.0, 9.952], [7.307, -10.054, 0.024], [7.307, 10.054, 0.024]], "the_16_nearest_atoms_from_the_guest_by_charge_Å": {"+4, not settled": [["As", 0.34, 0.1, -2.56], ["As", -1.17, -2.22, 0.81], ["As", -0.94, 2.38, 0.7], ["Te", -2.29, 0.21, -1.31], ["Te", 0.26, 0.08, 2.75], ["Te", 1.95, -1.92, -0.44], ["Te", 1.81, 2.14, -0.25], ["Te", 3.72, 0.05, 2.05], ["As", -2.28, 0.11, 3.59], ["Te", -3.4, -1.81, 2.15], ["As", 0.84, -3.93, -1.89], ["Te", 3.02, 0.04, -3.26], ["Te", -3.41, 2.03, 2.02], ["Te", -1.86, -3.95, -1.04], ["Te", -0.23, -1.98, -4.1], ["Te", -1.81, 4.05, -1.15]], "+1, not settled": [["As", 0.57, -0.05, -2.49], ["As", -0.79, -2.31, 0.92], ["As", -1.72, 1.83, 0.77], ["Te", 1.73, 2.0, -0.1], ["Te", -2.52, 0.03, -0.89], ["Te", 1.66, -2.26, 0.02], ["Te", 0.55, -0.06, 2.83], ["As", 3.11, -0.14, 2.26], ["Te", -0.34, -2.13, -3.87], ["Te", 3.11, -0.11, -3.16], ["Te", -0.34, 1.99, -3.96], ["As", 0.7, 3.95, -2.04], ["Te", -2.07, 3.96, -0.84], ["Te", -2.01, -4.06, -0.77], ["As", 0.62, -4.24, -2.07], ["Te", -3.21, -0.09, 3.67]], "0, not settled": [["As", 0.52, -0.06, -2.51], ["As", -1.64, 1.84, 0.73], ["As", -0.74, -2.34, 0.88], ["Te", -2.55, -0.03, -0.84], ["Te", 1.88, 1.95, -0.18], ["Te", 1.72, -2.25, -0.01], ["Te", 0.53, -0.05, 2.82], ["As", 3.09, -0.15, 2.19], ["Te", 3.07, -0.1, -3.15], ["Te", -0.32, 2.01, -3.96], ["Te", -0.32, -2.16, -3.88], ["As", 0.83, 3.93, -1.97], ["Te", -1.99, 3.96, -0.89], ["Te", -1.94, -4.1, -0.79], ["Te", -3.11, -0.11, 3.65], ["As", 0.71, -4.27, -2.11]]}}}, "notes": {"on all the methods": ["Charges from +6 to −4 were calculated, in a supercell of 50 atoms whose images lie 10.0 Å apart. There, at one mean-value k-point, away from Γ, VASP relaxed 102 defect structures with PBEsol, and then, with r²SCAN+rVV10, the best at each charge that the defect held. A relaxation stops, often at its first step in the second functional, once it is predicted to gain under 4 meV more in the first or 8 meV in the second (16 after its first step), and that gain is counted. One that runs out of steps may have up to 50 meV left. The size correction (after Kumagai and Oba) uses a static permittivity of 21 to 140 by axis.", "Only its likeliest places were calculated, so a lower one may have been missed.", "A guest that takes a host atom's site, and leaves that atom between the others, can count as this defect too, but the search often misses such forms. The values aren't compared with those of the two as separate defects, which may cost less.", "Only the nearest neighbours are listed, so longer bonds may be left out.", "Every value leaves out spin–orbit coupling, which in r²SCAN+rVV10 narrows the host's gap by 0.14 eV (26%).", "The host was relaxed with its symmetry kept. On a coarser k-mesh that both codes took, VASP's gap with the supercell's PAW files differs from our DFT code's in HSE06 by −0.042 eV (−5.5%), and in DD-RSH-CAM by −0.019 eV (−3.1%). The conduction-band bottom is set by our DFT code's gap, so depths below it from VASP's cells would change by as much against VASP's own.", "DD-RSH-CAM's share of exact exchange comes from the electronic permittivity in r²SCAN, and wasn't made self-consistent. Fitted to the screening in the random-phase approximation on r²SCAN's bands, its inverse range is 1.20 Å⁻¹.", "The search can miss a lower structure. In the quickest 59 settled defects of a random sample, twelve further random starting structures at each charge that they held lowered the least energy at some Fermi level by over 0.1 eV in 8, in r²SCAN's first supercell, and by up to 1.3 eV (26% of that gap). This record's search had no such random structures.", "These energies are the first supercell's alone, at one k-point. ", "To scale any error here, 0.1 eV is 13% of this crystal's gap in HSE06. The tests and other runs of ours that the methods' notes cite mostly used earlier builds of the programs."], "on r²SCAN+rVV10": ["The band edges are HSE06's, by our DFT code, 0.8 eV apart, with the top placed by VASP. Aligned by the mean electrostatic potential, HSE06's valence-band top lies 0.15 eV below r²SCAN+rVV10's, and its conduction-band bottom 0.09 eV above r²SCAN+rVV10's, whose gap is 0.52 eV with the supercell's settings. Unless it is said below, a deep level stays put while those edges move, so its depth changes by that edge's shift.", "The defect's levels aren't settled, since at a charge of +4, −2 and −3 a rearrangement reached the far half of the cell. Started from the same rearrangement, the perfect supercell gains nothing that matters in PBEsol, so the rearrangement is the defect's own, and reaches too far for this cell.", "The study goes on without counting those runs of the defect, so none of the numbers below is settled. That leaves no calculated state at a charge of −2 and −3, though one there may be stable. It may lie far lower, so any formation energy below may be far too high, and any charge beyond those that were calculated is a guess. As the Fermi level rises through the gap, the defect's charge goes from +4 to +1, then 0. (+4/+1) lies 0.28 eV above the valence-band top and 0.48 eV below the conduction-band bottom. It takes more than one electron at once (negative U), and there the charge +3 lies 0.16 eV higher and +2 lies 0.17 eV higher. (+1/0) lies 0.58 eV above the valence-band top and 0.18 eV below the conduction-band bottom. At a charge of 0 the electron has a wide orbital made of the band's own states, so that electron's energy is counted from the conduction-band bottom, and moves with it from r²SCAN to HSE06.", "Formation energy, not settled: 1.80 eV with the Fermi level in mid-gap (0.57 eV at the valence-band top and 2.00 eV at the conduction-band bottom), under the conditions of growth that favour the defect most, with a chemical potential, counted from the element at 0 K, of −0.89 eV for Mo, in equilibrium with elemental As and solid MoTe₂ from the Materials Project.", "At a charge of +3 the defect can capture a hole from the valence-band top, which frees 0.44 eV. Its luminescence isn't settled, since its levels aren't, so these numbers are only for information. The atoms then move, by 10.0 amu^½ Å in mass-weighted distance, and give 0.26 eV to phonons, so the emission peaks at 0.18 eV. Of that relaxation, 0.07 eV is the correction for the cell's size, mostly for the ions' polarisation beyond it. The motion and its forces are only those within the cell. By the forces that set off that motion, the phonons' mean energy is 8 meV, and so the Huang–Rhys factor is 30. That makes the band 0.11 eV wide at half its height in the cold, and 0.27 eV at 300 K. The two states' parabolas cross 0.03 eV up, which is the classical barrier to capture without light. Any error in HSE06's gap passes into these energies. This capture is at the level (+4/+3), 0.44 eV above the valence-band top and 0.32 eV below the conduction-band bottom. That isn't among the levels above, since the state at a charge of +3 misses being stable by 0.16 eV where it comes nearest. In that state, with three unpaired electrons and 70% of the atoms' spin on one Mo, it has 3 As at 2.61 Å and 4 Te at 2.67 to 2.78 Å.", "At a charge of +6, +5, +4, +2, 0, −2, −3 and −4 at least one starting structure didn't settle, or moved atoms too far out for this cell, and is left out. Where Mo has a partly filled d or f shell, its levels are less sure, since r²SCAN misplaces such a shell. The spin isn't settled, since with no unpaired electrons the charge of 0 lies only about 0.04 eV higher than with two. That near the valence-band top, and at so high a charge, (+4/+1) may not lie in the gap at all, given the error of the correction for the cell's size.", "These further numbers aren't settled. States at a charge of +4, −2 and −3 aren't counted, since a rearrangement reached the far half of the cell. If they are counted, then by r²SCAN+rVV10's own states, at +6, +5, +4, +3, +2, +1, 0, −1, −2 and −3, (+4/+1) lies 0.35 eV above the valence-band top, (+1/−2) lies 0.22 eV below the conduction-band bottom and the uncounted state at a charge of −3 misses being stable by 0.25 eV.", "The chemical potentials rest on energies at 0 K in r²SCAN+rVV10, by our DFT code, of the elements, the host and any competing phases, each relaxed within its symmetry and searched for lower magnetic states in small cells. Those phases were picked from lists of known and predicted crystals by earlier calculations and learned potentials' estimates, so one may have been missed. Unmeasured cells that seem to be only the host with a little of the guest weren't counted."], "on HSE06": ["The defect's levels aren't settled, since at a charge of +4, −2 and −3 a rearrangement reached the far half of the cell. Started from the same rearrangement, the perfect supercell gains nothing that matters in PBEsol, so the rearrangement is the defect's own, and reaches too far for this cell. The study goes on without counting those runs of the defect, so none of the numbers below is settled. That leaves no calculated state at a charge of −2 and −3, though one there may be stable. It may lie far lower, so any formation energy below may be far too high, and any charge beyond those that were calculated is a guess.", "Our DFT code then relaxed the perfect cell and 17 of the defect's structures in HSE06, on the same lattice but without dispersion forces. The perfect cell's atoms moved by up to 0.03 Å, which gained 0.08 eV, and the defect's structures were given the same moves beforehand. The valence-band top and the gap of 0.73 eV are HSE06's by our DFT code for the crystal's own cell, whose atoms were relaxed likewise, but on a k-mesh and with its symmetry kept. That narrowed the gap by 0.03 eV.", "At each structure's end our DFT code searched for a lower electronic state, with the net spin free. The atoms were held in that search, so it can miss a state that is lower only once they have moved. For the states that count it found none more than 0.03 eV lower.", "At a charge of +2 the defect was also relaxed from the structure and spin that it has in DD-RSH-CAM, which gave no clearly lower state that it holds tightly.", "As the Fermi level rises through the gap, the defect's charge goes from +4 to +1, then 0. (+4/+1) lies 0.34 eV above the valence-band top and 0.39 eV below the conduction-band bottom. It takes more than one electron at once (negative U), and there the charge +3 lies 0.09 eV higher and +2 lies 0.18 eV higher. (+1/0) lies 0.39 eV above the valence-band top and 0.34 eV below the conduction-band bottom.", "Counting from the valence-band top, the study from r²SCAN+rVV10's energies, in HSE06's gap of 0.76 eV on r²SCAN's structure, has (+4/+1) at 0.28 eV; (+1/0) at 0.58 eV.", "At a charge of +4, with two unpaired electrons and 68% of the atoms' spin on one Mo, it has 3 As at 2.60 to 2.66 Å and 4 Te at 2.65 to 2.80 Å.", "The defect's own relaxation in HSE06 gained 0.03 eV at +6, 0.03 eV at +5, 0.08 eV at +4, 0.36 eV at +3, 0.09 eV at +2, 0.04 eV at +1, 0.08 eV at 0 and 0.05 eV at −1.", "At a charge of 0 the defect can capture a hole from the valence-band top, which frees 0.39 eV. Its luminescence isn't settled, since its levels aren't, so these numbers are only for information. The atoms then move, by 6.7 amu^½ Å in mass-weighted distance, and give 0.13 eV to phonons, so the emission peaks at 0.27 eV. Of that relaxation, 0.04 eV is the correction for the cell's size, mostly for the ions' polarisation beyond it. The motion and its forces are only those within the cell. By the forces that set off that motion, the phonons' mean energy is 14 meV, and so the Huang–Rhys factor is 9.4. That makes the band 0.10 eV wide at half its height in the cold, and 0.19 eV at 300 K. The two states' parabolas cross 0.14 eV up, which is the classical barrier to capture without light. Any error in HSE06's gap passes into these energies.", "At a charge of +6, +5, +4, +2, 0, −2, −3 and −4 at least one starting structure didn't settle, or moved atoms too far out for this cell, and is left out. Where Mo has a partly filled d or f shell, its levels are less sure, since its starting structures and spins come from semilocal functionals, and a hybrid too can misplace such a shell.", "These further numbers aren't settled. States at a charge of +4, −2 and −3 aren't counted, since a rearrangement reached the far half of the cell before the hybrid's own relaxation. If they are counted, then by HSE06's own states, at +6, +5, +4, +3, +2, +1, 0, −1, −2 and −3, (+4/+1) lies 0.35 eV above the valence-band top, (0/−2) lies 0.13 eV below the conduction-band bottom and the uncounted state at a charge of −3 misses being stable by 0.26 eV."], "on DD-RSH-CAM": ["The defect's levels aren't settled, since at a charge of +4, −2 and −3 a rearrangement reached the far half of the cell. Started from the same rearrangement, the perfect supercell gains nothing that matters in PBEsol, so the rearrangement is the defect's own, and reaches too far for this cell. The study goes on without counting those runs of the defect, so none of the numbers below is settled. That leaves no calculated state at a charge of −2 and −3, though one there may be stable. It may lie far lower, so any formation energy below may be far too high, and any charge beyond those that were calculated is a guess.", "Our DFT code then relaxed the perfect cell and 18 of the defect's structures in DD-RSH-CAM, on the same lattice but without dispersion forces. The perfect cell's atoms moved by up to 0.02 Å, which gained 0.01 eV, and the defect's structures were given the same moves beforehand. The valence-band top and the gap of 0.60 eV are DD-RSH-CAM's by our DFT code for the crystal's own cell, whose atoms were relaxed likewise, but on a k-mesh and with its symmetry kept. That hardly changed the gap. DD-RSH-CAM's share of exact exchange falls from 100% at short range to 3% at long range, which is the inverse of the crystal's electronic permittivity, and is half way between at 0.4 Å.", "At each structure's end our DFT code searched for a lower electronic state, with the net spin free. The atoms were held in that search, so it can miss a state that is lower only once they have moved. For the states that count it found none more than 0.03 eV lower.", "At a charge of +3 the defect was also relaxed from the structure and spin that it has in HSE06, which gave the state that counts, whose gain on relaxing is from there. At a charge of +2 the defect was also relaxed from the structure and spin that it has in HSE06, which gave no clearly lower state that it holds tightly.", "As the Fermi level rises through the gap, the defect's charge goes from +4 to +3, then +1, then 0. (+4/+3) lies 0.23 eV above the valence-band top and 0.37 eV below the conduction-band bottom. (+3/+1) lies 0.24 eV above the valence-band top and 0.37 eV below the conduction-band bottom. It takes more than one electron at once (negative U), and there the charge +2 lies 0.12 eV higher. (+1/0) lies 0.31 eV above the valence-band top and 0.29 eV below the conduction-band bottom.", "Counting from the valence-band top, the study from r²SCAN+rVV10's energies, in HSE06's gap of 0.8 eV, has (+4/+1) at 0.28 eV; (+1/0) at 0.58 eV. That puts (+4/+1) 0.48 eV and (+1/0) 0.18 eV below HSE06's conduction-band bottom.", "The defect's own relaxation in DD-RSH-CAM gained 0.01 eV at +6, 0.02 eV at +5, 0.03 eV at +4, 0.03 eV at +3, 0.04 eV at +2, 0.02 eV at +1, 0.03 eV at 0 and 0.02 eV at −1.", "At a charge of 0 the defect can capture a hole from the valence-band top, which frees 0.31 eV. Its luminescence isn't settled, since its levels aren't, so these numbers are only for information. The atoms then move, by 5.7 amu^½ Å in mass-weighted distance, and give 0.12 eV to phonons, so the emission peaks at 0.20 eV. Of that relaxation, 0.04 eV is the correction for the cell's size, mostly for the ions' polarisation beyond it. The motion and its forces are only those within the cell. They relax too little within the cell for the phonons' energy to be told from noise, but by a classical estimate the band is 0.18 eV wide at half its height at 300 K. As it came, that energy is 12 meV, for a Huang–Rhys factor of 9.8, which is only for information. The two states' parabolas cross 0.08 eV up, which is the classical barrier to capture without light. Any error in DD-RSH-CAM's gap passes into these energies.", "At a charge of +6, +5, +4, +2, 0, −2, −3 and −4 at least one starting structure didn't settle, or moved atoms too far out for this cell, and is left out. Where Mo has a partly filled d or f shell, its levels are less sure, since its starting structures and spins come from semilocal functionals, and a hybrid too can misplace such a shell. That near the valence-band top, and at so high a charge, (+4/+3) and (+3/+1) may not lie in the gap at all, given the error of the correction for the cell's size.", "These further numbers aren't settled. States at a charge of +4, −2 and −3 aren't counted, since a rearrangement reached the far half of the cell before the hybrid's own relaxation. If they are counted, then by DD-RSH-CAM's own states, at +6, +5, +4, +3, +2, +1, 0, −1, −2 and −3, (0/−2) lies 0.11 eV below the conduction-band bottom, the uncounted state at a charge of +4 misses being stable by 0.05 eV and the uncounted state at a charge of −3 misses being stable by 0.24 eV."]}, "run_times": ["HSE06 single point, with a search for lower states, in our DFT code, 2 runs (50 to 51 atoms): 183 to 358 s each on 8 vCPUs (AMD EPYC, Intel Xeon).", "HSE06 relaxation, with a search for lower states, in our DFT code, 19 runs (50 to 51 atoms): 180 to 4,935 s each on 8 vCPUs (AMD EPYC, Intel Xeon).", "HSE06 band edges of the host in our DFT code (10 atoms): 23 s on 16 vCPUs (AMD EPYC).", "HSE06 relaxation of the host's own cell in our DFT code (10 atoms): 131 s on 8 vCPUs (Intel Xeon).", "HSE06 band edges of the host in our DFT code (10 atoms): 117 s on 8 vCPUs (Intel Xeon).", "DD-RSH-CAM single point, with a search for lower states, in our DFT code, 2 runs (50 to 51 atoms): 211 to 884 s each on 8 vCPUs (AMD EPYC, Intel Xeon).", "DD-RSH-CAM relaxation, with a search for lower states, in our DFT code, 19 runs (50 to 51 atoms): 169 to 2,405 s each on 8 vCPUs (AMD EPYC, Intel Xeon).", "DD-RSH-CAM band edges of the host in our DFT code (10 atoms): 25 s on 16 vCPUs (AMD EPYC).", "DD-RSH-CAM relaxation of the host's own cell in our DFT code (10 atoms): 118 s on 8 vCPUs (Intel Xeon).", "DD-RSH-CAM band edges of the host in our DFT code (10 atoms): 53 s on 8 vCPUs (AMD EPYC)."]}